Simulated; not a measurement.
{"series": "A free film of a compound in the phase polar orthorhombic (Pca2₁) with (011) faces, 4 layers of cations thick, at its crystal's own lattice, with 1 × (F⁻ added on the polarisation's positive face and O replaced by F on its negative one) in the cell", "what_changes": "the compound", "about": "These values are gathered from the members' own records, and the series may have further members that aren't given here. A pair of members is compared in the methods that have both. The methods disagree on it if two put it in opposite orders, each by more than any stated margin, and it's otherwise too close to tell if one is within that margin. Signs are counted likewise. A percentage is null where the mean size is within the margin. Agreement between methods doesn't show that they're right.", "quantities": [{"quantity": "the mean surface energy of its two faces, against free HF and H2O at 0 K, in J/m²", "methods_and_checks": ["Single points, in VASP unless another code is named, on r²SCAN+rVV10 structures that the learned potential PET-MAD searched, at 0 K with static nuclei. One-shot HSE06 is HSE06's energy and levels on r²SCAN+rVV10's orbitals, without self-consistency. It hasn't been checked against measurements. A search with twice the effort, from another seed, found a lower form, by over 0.02 J/m², in 3 of 34 films with an ending or moved ions that keep their phase. The largest gain was 0.09 J/m², or 8% of their mean surface energy. The records give the forms so found, but a film with no such start may have missed as much."], "members": [{"member": "HfO2", "note": "The bare film that its change counts from is only metastable, 0.54 J/m² over one that has left the phase, in r²SCAN+rVV10.", "r²SCAN+rVV10": 1.163, "r²SCAN": 0.924, "PBEsol": 0.86, "LDA": 1.041, "one-shot HSE06": 0.816, "HSE06": 0.81}, {"member": "ZrO2", "r²SCAN+rVV10": 1.028, "r²SCAN": 0.809, "PBEsol": 0.759, "LDA": 0.94, "one-shot HSE06": 0.726, "HSE06": 0.724}, {"member": "Hf0.5Zr0.5O2", "note": "The bare film that its change counts from is only metastable, 0.52 J/m² over one that has left the phase, in r²SCAN+rVV10.", "r²SCAN+rVV10": 1.09, "r²SCAN": 0.861, "PBEsol": 0.806, "LDA": 0.986, "one-shot HSE06": 0.768, "HSE06": 0.765}], "agreement": {"margin": 0.02, "all methods": {"on_each_member's_sign": {"agree": 3, "disagree": 0}, "on_each_pair's_order": {"agree": 3, "disagree": 0}}, "r²SCAN against r²SCAN+rVV10": {"on_each_member's_sign": {"agree": 3, "disagree": 0}, "on_each_pair's_order": {"agree": 3, "disagree": 0}, "mean_difference": -0.229, "mean_absolute_difference_as_percent_of_the_mean_size": 20.9, "mean_absolute_difference_in_changes_between_members_as_percent_of_their_mean_size": 14.8}, "PBEsol against r²SCAN+rVV10": {"on_each_member's_sign": {"agree": 3, "disagree": 0}, "on_each_pair's_order": {"agree": 3, "disagree": 0}, "mean_difference": -0.285, "mean_absolute_difference_as_percent_of_the_mean_size": 26.1, "mean_absolute_difference_in_changes_between_members_as_percent_of_their_mean_size": 25.2}, "LDA against r²SCAN+rVV10": {"on_each_member's_sign": {"agree": 3, "disagree": 0}, "on_each_pair's_order": {"agree": 3, "disagree": 0}, "mean_difference": -0.105, "mean_absolute_difference_as_percent_of_the_mean_size": 9.6, "mean_absolute_difference_in_changes_between_members_as_percent_of_their_mean_size": 25.2}, "one-shot HSE06 against r²SCAN+rVV10": {"on_each_member's_sign": {"agree": 3, "disagree": 0}, "on_each_pair's_order": {"agree": 3, "disagree": 0}, "mean_difference": -0.324, "mean_absolute_difference_as_percent_of_the_mean_size": 29.6, "mean_absolute_difference_in_changes_between_members_as_percent_of_their_mean_size": 33.3}, "HSE06 against r²SCAN+rVV10": {"on_each_member's_sign": {"agree": 3, "disagree": 0}, "on_each_pair's_order": {"agree": 3, "disagree": 0}, "mean_difference": -0.327, "mean_absolute_difference_as_percent_of_the_mean_size": 29.9, "mean_absolute_difference_in_changes_between_members_as_percent_of_their_mean_size": 36.3}}}, {"quantity": "the film's energy over the compound's usual crystal, against free HF and H2O at 0 K, in meV per cation", "methods_and_checks": ["Single points, in VASP unless another code is named, on r²SCAN+rVV10 structures that the learned potential PET-MAD searched, at 0 K with static nuclei. One-shot HSE06 is HSE06's energy and levels on r²SCAN+rVV10's orbitals, without self-consistency. It hasn't been checked against measurements. A search with twice the effort, from another seed, found a lower form, by over 0.02 J/m², in 3 of 34 films with an ending or moved ions that keep their phase. The largest gain was 0.09 J/m², or 8% of their mean surface energy. The records give the forms so found, but a film with no such start may have missed as much."], "members": [{"member": "HfO2", "note": "The bare film that its change counts from is only metastable, 0.54 J/m² over one that has left the phase, in r²SCAN+rVV10.", "r²SCAN+rVV10": 718.5, "r²SCAN": 596.9, "PBEsol": 558.6, "LDA": 651.7, "one-shot HSE06": 544.5, "HSE06": 542.1}, {"member": "ZrO2", "r²SCAN+rVV10": 641.5, "r²SCAN": 527.3, "PBEsol": 500.5, "LDA": 595.1, "one-shot HSE06": 491.0, "HSE06": 490.0}, {"member": "Hf0.5Zr0.5O2", "note": "The bare film that its change counts from is only metastable, 0.52 J/m² over one that has left the phase, in r²SCAN+rVV10.", "r²SCAN+rVV10": 676.2, "r²SCAN": 558.4, "PBEsol": 526.7, "LDA": 620.0, "one-shot HSE06": 515.4, "HSE06": 514.1}], "agreement": {"margin": 3.0, "all methods": {"on_each_member's_sign": {"agree": 3, "disagree": 0}, "on_each_pair's_order": {"agree": 3, "disagree": 0}}, "r²SCAN against r²SCAN+rVV10": {"on_each_member's_sign": {"agree": 3, "disagree": 0}, "on_each_pair's_order": {"agree": 3, "disagree": 0}, "mean_difference": -118.0, "mean_absolute_difference_as_percent_of_the_mean_size": 17.4, "mean_absolute_difference_in_changes_between_members_as_percent_of_their_mean_size": 9.6}, "PBEsol against r²SCAN+rVV10": {"on_each_member's_sign": {"agree": 3, "disagree": 0}, "on_each_pair's_order": {"agree": 3, "disagree": 0}, "mean_difference": -150.0, "mean_absolute_difference_as_percent_of_the_mean_size": 22.1, "mean_absolute_difference_in_changes_between_members_as_percent_of_their_mean_size": 24.5}, "LDA against r²SCAN+rVV10": {"on_each_member's_sign": {"agree": 3, "disagree": 0}, "on_each_pair's_order": {"agree": 3, "disagree": 0}, "mean_difference": -56.5, "mean_absolute_difference_as_percent_of_the_mean_size": 8.3, "mean_absolute_difference_in_changes_between_members_as_percent_of_their_mean_size": 26.5}, "one-shot HSE06 against r²SCAN+rVV10": {"on_each_member's_sign": {"agree": 3, "disagree": 0}, "on_each_pair's_order": {"agree": 3, "disagree": 0}, "mean_difference": -162.0, "mean_absolute_difference_as_percent_of_the_mean_size": 23.8, "mean_absolute_difference_in_changes_between_members_as_percent_of_their_mean_size": 30.5}, "HSE06 against r²SCAN+rVV10": {"on_each_member's_sign": {"agree": 3, "disagree": 0}, "on_each_pair's_order": {"agree": 3, "disagree": 0}, "mean_difference": -163.0, "mean_absolute_difference_as_percent_of_the_mean_size": 24.1, "mean_absolute_difference_in_changes_between_members_as_percent_of_their_mean_size": 32.3}}}, {"quantity": "the film's gap, in eV", "methods_and_checks": ["Single points, in VASP unless another code is named, on r²SCAN+rVV10 structures that the learned potential PET-MAD searched, at 0 K with static nuclei. One-shot HSE06 is HSE06's energy and levels on r²SCAN+rVV10's orbitals, without self-consistency. The crystals' ionisation energies in HSE06, one-shot or self-consistent, against 9 from photoemission on oxides and GaN: 7% off on average (our mark is 10%), and 3 are too large in size; the changes between them are 71% off (mark 50%), and 24 of 27 go the right way. This missed our marks. A search with twice the effort, from another seed, found a lower form, by over 0.02 J/m², in 3 of 34 films with an ending or moved ions that keep their phase. The largest gain was 0.09 J/m², or 8% of their mean surface energy. The records give the forms so found, but a film with no such start may have missed as much. One-shot gaps are wider than self-consistent ones by 10% in TiO2, 32% in CeO2, and within 5% of them in our other compounds that had both."], "members": [{"member": "HfO2", "note": "The bare film that its change counts from is only metastable, 0.54 J/m² over one that has left the phase, in r²SCAN+rVV10.", "r²SCAN+rVV10": 4.52, "one-shot HSE06": 5.74, "HSE06": 5.55}, {"member": "ZrO2", "r²SCAN+rVV10": 4.13, "one-shot HSE06": 5.33, "HSE06": 5.17}, {"member": "Hf0.5Zr0.5O2", "note": "The bare film that its change counts from is only metastable, 0.52 J/m² over one that has left the phase, in r²SCAN+rVV10.", "r²SCAN+rVV10": 4.31, "one-shot HSE06": 5.52, "HSE06": 5.37}], "agreement": {"margin": 0.05, "all methods": {"on_each_member's_sign": {"agree": 3, "disagree": 0}, "on_each_pair's_order": {"agree": 3, "disagree": 0}}, "one-shot HSE06 against r²SCAN+rVV10": {"on_each_member's_sign": {"agree": 3, "disagree": 0}, "on_each_pair's_order": {"agree": 3, "disagree": 0}, "mean_difference": 1.21, "mean_absolute_difference_as_percent_of_the_mean_size": 28.0, "mean_absolute_difference_in_changes_between_members_as_percent_of_their_mean_size": 5.1}, "HSE06 against r²SCAN+rVV10": {"on_each_member's_sign": {"agree": 3, "disagree": 0}, "on_each_pair's_order": {"agree": 3, "disagree": 0}, "mean_difference": 1.04, "mean_absolute_difference_as_percent_of_the_mean_size": 24.2, "mean_absolute_difference_in_changes_between_members_as_percent_of_their_mean_size": 7.7}}}, {"quantity": "the crystal's ionisation energy through the film's faces, as their mean, in eV", "methods_and_checks": ["Single points, in VASP unless another code is named, on r²SCAN+rVV10 structures that the learned potential PET-MAD searched, at 0 K with static nuclei. One-shot HSE06 is HSE06's energy and levels on r²SCAN+rVV10's orbitals, without self-consistency. The crystals' ionisation energies in HSE06, one-shot or self-consistent, against 9 from photoemission on oxides and GaN: 7% off on average (our mark is 10%), and 3 are too large in size; the changes between them are 71% off (mark 50%), and 24 of 27 go the right way. This missed our marks. A search with twice the effort, from another seed, found a lower form, by over 0.02 J/m², in 3 of 34 films with an ending or moved ions that keep their phase. The largest gain was 0.09 J/m², or 8% of their mean surface energy. The records give the forms so found, but a film with no such start may have missed as much. One-shot gaps are wider than self-consistent ones by 10% in TiO2, 32% in CeO2, and within 5% of them in our other compounds that had both."], "members": [{"member": "HfO2", "note": "The bare film that its change counts from is only metastable, 0.54 J/m² over one that has left the phase, in r²SCAN+rVV10.", "r²SCAN+rVV10": 7.69, "one-shot HSE06": 8.45, "HSE06": 8.46}, {"member": "ZrO2", "r²SCAN+rVV10": 7.53, "one-shot HSE06": 8.28, "HSE06": 8.29}, {"member": "Hf0.5Zr0.5O2", "note": "The bare film that its change counts from is only metastable, 0.52 J/m² over one that has left the phase, in r²SCAN+rVV10.", "r²SCAN+rVV10": 7.62, "one-shot HSE06": 8.37, "HSE06": 8.38}], "agreement": {"margin": 0.05, "all methods": {"on_each_member's_sign": {"agree": 3, "disagree": 0}, "on_each_pair's_order": {"agree": 3, "disagree": 0}}, "one-shot HSE06 against r²SCAN+rVV10": {"on_each_member's_sign": {"agree": 3, "disagree": 0}, "on_each_pair's_order": {"agree": 3, "disagree": 0}, "mean_difference": 0.753, "mean_absolute_difference_as_percent_of_the_mean_size": 9.9, "mean_absolute_difference_in_changes_between_members_as_percent_of_their_mean_size": 6.2}, "HSE06 against r²SCAN+rVV10": {"on_each_member's_sign": {"agree": 3, "disagree": 0}, "on_each_pair's_order": {"agree": 3, "disagree": 0}, "mean_difference": 0.763, "mean_absolute_difference_as_percent_of_the_mean_size": 10.0, "mean_absolute_difference_in_changes_between_members_as_percent_of_their_mean_size": 6.3}}}, {"quantity": "the energy of the change from the bare film, against free HF and H2O at 0 K, in eV for each pair of charges", "methods_and_checks": ["Single points, in VASP unless another code is named, on r²SCAN+rVV10 structures that the learned potential PET-MAD searched, at 0 K with static nuclei. One-shot HSE06 is HSE06's energy and levels on r²SCAN+rVV10's orbitals, without self-consistency. It hasn't been checked against measurements. A search with twice the effort, from another seed, found a lower form, by over 0.02 J/m², in 3 of 34 films with an ending or moved ions that keep their phase. The largest gain was 0.09 J/m², or 8% of their mean surface energy. The records give the forms so found, but a film with no such start may have missed as much."], "members": [{"member": "HfO2", "note": "The bare film that its change counts from is only metastable, 0.54 J/m² over one that has left the phase, in r²SCAN+rVV10.", "r²SCAN+rVV10": -4.463, "r²SCAN": -4.387, "PBEsol": -4.109, "LDA": -4.437, "one-shot HSE06": -4.186, "HSE06": -4.18}, {"member": "Hf0.5Zr0.5O2", "note": "The bare film that its change counts from is only metastable, 0.52 J/m² over one that has left the phase, in r²SCAN+rVV10.", "r²SCAN+rVV10": -4.368, "r²SCAN": -4.29, "PBEsol": -4.041, "LDA": -4.37, "one-shot HSE06": -4.105, "HSE06": -4.107}], "agreement": {"margin": 0.03, "all methods": {"on_each_member's_sign": {"agree": 2, "disagree": 0}, "on_each_pair's_order": {"agree": 1, "disagree": 0}}, "r²SCAN against r²SCAN+rVV10": {"on_each_member's_sign": {"agree": 2, "disagree": 0}, "on_each_pair's_order": {"agree": 1, "disagree": 0}, "mean_difference": 0.077, "mean_absolute_difference_as_percent_of_the_mean_size": 1.7, "mean_absolute_difference_in_changes_between_members_as_percent_of_their_mean_size": 2.1}, "PBEsol against r²SCAN+rVV10": {"on_each_member's_sign": {"agree": 2, "disagree": 0}, "on_each_pair's_order": {"agree": 1, "disagree": 0}, "mean_difference": 0.341, "mean_absolute_difference_as_percent_of_the_mean_size": 7.7, "mean_absolute_difference_in_changes_between_members_as_percent_of_their_mean_size": 28.4}, "LDA against r²SCAN+rVV10": {"on_each_member's_sign": {"agree": 2, "disagree": 0}, "on_each_pair's_order": {"agree": 1, "disagree": 0}, "mean_difference": 0.012, "mean_absolute_difference_as_percent_of_the_mean_size": 0.3, "mean_absolute_difference_in_changes_between_members_as_percent_of_their_mean_size": 29.5}, "one-shot HSE06 against r²SCAN+rVV10": {"on_each_member's_sign": {"agree": 2, "disagree": 0}, "on_each_pair's_order": {"agree": 1, "disagree": 0}, "mean_difference": 0.27, "mean_absolute_difference_as_percent_of_the_mean_size": 6.1, "mean_absolute_difference_in_changes_between_members_as_percent_of_their_mean_size": 14.7}, "HSE06 against r²SCAN+rVV10": {"on_each_member's_sign": {"agree": 2, "disagree": 0}, "on_each_pair's_order": {"agree": 1, "disagree": 0}, "mean_difference": 0.272, "mean_absolute_difference_as_percent_of_the_mean_size": 6.2, "mean_absolute_difference_in_changes_between_members_as_percent_of_their_mean_size": 23.2}}}, {"quantity": "the mean surface stress, in N/m", "methods_and_checks": ["Single points, in VASP unless another code is named, on r²SCAN+rVV10 structures that the learned potential PET-MAD searched, at 0 K with static nuclei. One-shot HSE06 is HSE06's energy and levels on r²SCAN+rVV10's orbitals, without self-consistency. It hasn't been checked against measurements. A search with twice the effort, from another seed, found a lower form, by over 0.02 J/m², in 3 of 34 films with an ending or moved ions that keep their phase. The largest gain was 0.09 J/m², or 8% of their mean surface energy. The records give the forms so found, but a film with no such start may have missed as much."], "members": [{"member": "HfO2", "note": "The bare film that its change counts from is only metastable, 0.54 J/m² over one that has left the phase, in r²SCAN+rVV10.", "r²SCAN+rVV10": 1.47}, {"member": "ZrO2", "r²SCAN+rVV10": 1.32}, {"member": "Hf0.5Zr0.5O2", "note": "The bare film that its change counts from is only metastable, 0.52 J/m² over one that has left the phase, in r²SCAN+rVV10.", "r²SCAN+rVV10": 1.32}]}, {"quantity": "the vacuum's level beside the polarisation's negative face, over that beside its positive one, in eV", "methods_and_checks": ["Single points, in VASP unless another code is named, on r²SCAN+rVV10 structures that the learned potential PET-MAD searched, at 0 K with static nuclei. One-shot HSE06 is HSE06's energy and levels on r²SCAN+rVV10's orbitals, without self-consistency. It hasn't been checked against measurements. A search with twice the effort, from another seed, found a lower form, by over 0.02 J/m², in 3 of 34 films with an ending or moved ions that keep their phase. The largest gain was 0.09 J/m², or 8% of their mean surface energy. The records give the forms so found, but a film with no such start may have missed as much."], "members": [{"member": "HfO2", "note": "The bare film that its change counts from is only metastable, 0.54 J/m² over one that has left the phase, in r²SCAN+rVV10.", "r²SCAN+rVV10": -1.89, "r²SCAN": -1.9, "PBEsol": -1.77, "LDA": -1.74}, {"member": "ZrO2", "r²SCAN+rVV10": -1.8, "r²SCAN": -1.8, "PBEsol": -1.68, "LDA": -1.67}, {"member": "Hf0.5Zr0.5O2", "note": "The bare film that its change counts from is only metastable, 0.52 J/m² over one that has left the phase, in r²SCAN+rVV10.", "r²SCAN+rVV10": -1.87, "r²SCAN": -1.88, "PBEsol": -1.75, "LDA": -1.74}], "agreement": {"margin": 0.05, "all methods": {"on_each_member's_sign": {"agree": 3, "disagree": 0}, "on_each_pair's_order": {"agree": 2, "disagree": 0, "too_close_to_tell": 1}}, "r²SCAN against r²SCAN+rVV10": {"on_each_member's_sign": {"agree": 3, "disagree": 0}, "on_each_pair's_order": {"agree": 2, "disagree": 0, "too_close_to_tell": 1}, "mean_difference": -0.00667, "mean_absolute_difference_as_percent_of_the_mean_size": 0.4, "mean_absolute_difference_in_changes_between_members_as_percent_of_their_mean_size": 11.1}, "PBEsol against r²SCAN+rVV10": {"on_each_member's_sign": {"agree": 3, "disagree": 0}, "on_each_pair's_order": {"agree": 2, "disagree": 0, "too_close_to_tell": 1}, "mean_difference": 0.12, "mean_absolute_difference_as_percent_of_the_mean_size": 6.5, "mean_absolute_difference_in_changes_between_members_as_percent_of_their_mean_size": 0.0}, "LDA against r²SCAN+rVV10": {"on_each_member's_sign": {"agree": 3, "disagree": 0}, "on_each_pair's_order": {"agree": 2, "disagree": 0, "too_close_to_tell": 1}, "mean_difference": 0.137, "mean_absolute_difference_as_percent_of_the_mean_size": 7.4, "mean_absolute_difference_in_changes_between_members_as_percent_of_their_mean_size": 22.2}}}, {"quantity": "the polar shift in the film's middle, as a percentage of the crystal's", "methods_and_checks": ["Single points, in VASP unless another code is named, on r²SCAN+rVV10 structures that the learned potential PET-MAD searched, at 0 K with static nuclei. One-shot HSE06 is HSE06's energy and levels on r²SCAN+rVV10's orbitals, without self-consistency. It hasn't been checked against measurements. A search with twice the effort, from another seed, found a lower form, by over 0.02 J/m², in 3 of 34 films with an ending or moved ions that keep their phase. The largest gain was 0.09 J/m², or 8% of their mean surface energy. The records give the forms so found, but a film with no such start may have missed as much."], "members": [{"member": "HfO2", "note": "The bare film that its change counts from is only metastable, 0.54 J/m² over one that has left the phase, in r²SCAN+rVV10.", "r²SCAN+rVV10": 111.0}, {"member": "ZrO2", "r²SCAN+rVV10": 111.0}, {"member": "Hf0.5Zr0.5O2", "note": "The bare film that its change counts from is only metastable, 0.52 J/m² over one that has left the phase, in r²SCAN+rVV10.", "r²SCAN+rVV10": 110.0}]}]}